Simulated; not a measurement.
{"formula": "RbPu2F8", "space_group": "C2/m", "property": "electric field gradients and quadrupole couplings", "method": {"name": "r²SCAN+U (U = 1 eV on Pu)", "program": "dft", "known_error": "In our tests on 74 crystals, none a known magnet or with a U, 83 quadrupole couplings lay typically 10% from the measured ones, but small ones can be far off, and in four salts with nearly degenerate d orbitals Fe's Mössbauer splittings were mostly 1.6 to 3 times too large."}, "notes": ["The gradients are for atoms at rest. Vzz is the tensor's principal value of largest size. A coupling is the size of eQVzz/h, for the isotope's tabulated quadrupole moment Q (Stone, IAEA, INDC(NDS)-0833, 2021). A site's number counts its element's sites in the structure's order.", "Spin–orbit coupling is left out, which can move the gradients at and beside Pu. In our tests it moved some heavy elements' by next to nothing, and Bi's in Bi₂Se₃ by over half.", "The remaining notes are on the crystal's structure and ground state.", "r²SCAN+U can choose the wrong magnetic order, or give one to a crystal that really has none."], "caution": "Some of these results are doubtful; see the notes after them.", "structure": {"cell": {"a": 7.136, "b": 11.02, "c": 4.433, "beta": 98.58}, "sites": [["Rb", "2a", 0, 0, 0], ["Pu", "4h", 0, 0.3244, 0.5], ["F", "4g", 0, 0.2647, 0], ["F", "4i", 0.3951, 0, 0.2407], ["F", "8j", 0.1904, 0.1479, 0.5725]], "relaxed_in": "r²SCAN+U (U = 1 eV on Pu)", "starting_structure": "a calculated one from the Alexandria database"}, "values": {"sites": {"Rb": {"Vzz_1e21_V_per_m2": 0.83, "asymmetry": 0.92, "Vzz_axis": "at 60° to its shortest bond (to F)", "isotope": "87Rb", "quadrupole_coupling_size_MHz": 2.68, "highest_NQR_line_MHz": 1.51}, "Pu": {"Vzz_1e21_V_per_m2": null}, "F1": {"Vzz_1e21_V_per_m2": 5.11, "asymmetry": 0.09}, "F2": {"Vzz_1e21_V_per_m2": 3.36, "asymmetry": 0.83}, "F3": {"Vzz_1e21_V_per_m2": 3.96, "asymmetry": 0.58}}}, "ground_state": {"method": "r²SCAN+U", "program": "dft", "energy_above_hull_meV_per_atom": 0, "magnetic_order": "ferromagnetic", "kind_of_order_is_decided_in_this_method": false}, "notes_on_the_results": {"notes": ["In 10²¹ V/m², Vzz comes out as +24.1 (asymmetry 0.69) at Pu. That isn't given as a value, since the f shell may be partly filled, and this calculation can't be relied on for which of its orbitals are filled.", "At F1, F2 and F3, a coarser mesh of k-points may change the gradient by up to a quarter, or by 0.04 × 10²¹ V/m² where it is small.", "The gradients are those of the magnetic state, whose order, uneven filling of the orbitals or slight distortion can give a site a gradient or an asymmetry that the structure's symmetry forbids. Where it makes a site's atoms differ, the largest is given. Vzz runs from +3.11 to +3.36 at F2 and from +3.68 to +3.96 at F3. An NQR line leaves out the hyperfine field of that order, which would split it.", "Where the asymmetry is near 1, Vzz's sign and axis say little.", "The remaining notes are on the crystal's structure and ground state.", "The ground state's moments on plutonium are the spins alone, without the orbital moments that spin–orbit coupling brings. The real moments on plutonium, and their order, may be quite different, or they may vanish.", "The magnetic order is undecided, since the lowest states are too close to rank with confidence.", "An order of the f orbitals shifts atoms by up to 0.03 Å, which is averaged out in the structure that is given.", "The electrons with a U may settle in several states, and this is the lowest that a search found in this cell.", "The ground state's Fermi level lies about 0.1 eV above a gap of about 1.4 eV, with 1 electron between them for every 11 atoms, and less than 0.1 eV below a gap of about 0.7 eV, with 1 hole between them for every 11 atoms.", "The crystal comes out as a metal with its U, which suits insulators: a U favours moments, and an order of charges or orbitals that would open a gap can be missed."]}, "run_times": {"this_property": ["r²SCAN+U single point with electric field gradients, 2 runs (11 atoms, spin-polarised): 1.9 min (540 k-points) and 4.8 min (1,134 k-points) on 16 vCPUs (Intel Xeon)."]}}